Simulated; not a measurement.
{"formula": "Hf8MnPt2", "space_group": "C2/m", "property": "relaxed structure and formation energy", "method": {"name": "r²SCAN", "program": "dft", "known_error": "On alloys and other crystals with few anions or none in our tests, it missed measured formation enthalpies by 0.05 eV per atom and volumes by 1.5% on average. Its competing phases and elements may have used any of our builds. Put on one zero, their energies agreed within 0.13 meV per atom in nine of ten, but about one magnetic run in fifty ended in another state."}, "notes": ["A learned potential took the relaxation's first steps, and DFT finished it. No distortion of lower symmetry was looked for, except any that an order of spins or orbitals brings, so the crystal may be unstable against one.", "The values with spin–orbit coupling rest on a further run, with no atom moved. All the others leave it out.", "The hull is built from a list of measured and predicted phases of these elements, in the same method. Most of those were relaxed by a learned potential and then loosely by DFT, which in a few left the potential's cell as it was.", "In our tests the cohesive energies of 22 transition metals missed by 0.4 eV per atom on average, and a compound carries its elements' errors in proportion.", "The states at the Fermi level are averaged over about 0.1 eV.", "A label such as Hf1 counts that element's sites, in the structure's order.", "The formation energy is relative to hcp Hf, antiferromagnetic δ-Mn (lower in r²SCAN than its usual form) and fcc Pt.", "Our list of phases has no other structure of this formula, so none was compared."], "structure": {"cell": {"a": 15.467, "b": 4.69, "c": 6.143, "beta": 99.19}, "sites": [["Hf", "4i", 0.0872, 0, 0.437], ["Hf", "4i", 0.1591, 0, 0.9547], ["Hf", "4i", 0.3105, 0, 0.6943], ["Hf", "4i", 0.4726, 0, 0.2459], ["Mn", "2a", 0, 0, 0], ["Pt", "4i", 0.2962, 0, 0.2663]], "relaxed_in": "r²SCAN", "before_relaxation": {"source": "a calculated one from the Alexandria database", "space_group": "C2/m", "cell": {"a": 15.485, "b": 4.702, "c": 6.181, "beta": 99.4}, "sites": [["Hf", "4i", 0.0875, 0, 0.4359], ["Hf", "4i", 0.1584, 0, 0.9542], ["Hf", "4i", 0.3098, 0, 0.6946], ["Hf", "4i", 0.4737, 0, 0.245], ["Mn", "2a", 0, 0, 0], ["Pt", "4i", 0.2968, 0, 0.267]]}}, "values": {"formation_energy_eV_per_atom": -0.389, "energy_above_hull_meV_per_atom": 99, "cohesive_energy_eV_per_atom": 6.34, "band_gap_eV": 0.0, "states_at_fermi_level_per_eV_per_atom": 0.38, "unenhanced_sommerfeld_coefficient_mJ_per_K2_per_mol_of_atoms": 0.9, "density_g_per_cm3": 14.14, "volume_Å3_per_atom": 20.0, "magnetic_order": "none", "formation_energy_with_spin_orbit_eV_per_atom": -0.396, "band_gap_with_spin_orbit_eV": 0.0, "states_at_fermi_level_with_spin_orbit_per_eV_per_atom": 0.38, "dimensions_of_bonding": 3, "is_polar": false, "nearest_neighbours_Å": {"Hf–Mn": 2.52, "Hf–Pt": 2.6}, "neighbours": {"Hf1": "1 Mn at 2.81 Å, 10 Hf at 2.92 to 3.56 Å and 3 Pt (2 at 3.32 and 1 at 3.55 Å)", "Hf2": "1 Mn at 2.52 Å, 3 Pt (1 at 2.62 and 2 at 2.85 Å) and 7 Hf at 3.04 to 3.33 Å", "Hf3": "3 Pt (1 at 2.60 and 2 at 2.90 Å) and 9 Hf at 3.01 to 3.64 Å [1 more Pt at 3.56 Å]", "Hf4": "1 Pt at 2.75 Å, 2 Mn at 2.86 Å and 9 Hf at 3.06 to 3.32 Å", "Mn": "8 Hf (2 at 2.52, 2 at 2.81 and 4 at 2.86 Å) [cube]", "Pt": "9 Hf (7 at 2.60 to 2.90 and 2 at 3.32 Å)"}, "lowest_mixture_of_other_formulas": [{"formula": "Hf2Pt", "space_group": "Fd-3m", "share_of_atoms": 0.545, "formation_energy_eV_per_atom": -0.846, "structure_is_by_analogy": true}, {"formula": "Hf", "share_of_atoms": 0.318}, {"formula": "HfMn2", "space_group": "P6_3/mmc", "share_of_atoms": 0.136, "formation_energy_eV_per_atom": -0.192, "structure_is_from": "the Materials Project"}], "energy_above_that_mixture_meV_per_atom": 99}, "notes_on_the_results": {"notes": ["No lower state came from starting with parallel or opposed spins."]}, "run_times": {"relaxation_and_ground_state": ["The learned potential PET-OMat, first guess at the structure, which DFT may not use (11 atoms): 7 s on 4 vCPUs (AMD EPYC).", "r²SCAN single point, 2 runs (11 atoms): 37 s (200 k-points, light settings) and 38 s (48 k-points, spin-polarised) on 4 vCPUs (Intel Xeon).", "r²SCAN single point, 8 runs: from 20 s (11 atoms, 200 k-points, spin-polarised, light settings) to 10 min (22 atoms, 96 k-points, spin-polarised, light settings) on 16 vCPUs (Intel Xeon), summing to 21 min.", "r²SCAN relaxation (11 atoms, 192 k-points, 6 steps): 27 s on 16 vCPUs (Intel Xeon).", "r²SCAN single point with band energies (11 atoms, 200 k-points, bands at 314 k-points): 28 s on 16 vCPUs (Intel Xeon).", "r²SCAN single point with density of states (11 atoms, 100 k-points, 800-point k-mesh for the density of states): 12 s on 16 vCPUs (Intel Xeon).", "r²SCAN+SOC single point with density of states (11 atoms, 100 k-points, 800-point k-mesh for the density of states): 82 s on 16 vCPUs (Intel Xeon).", "Together these used 6.3 vCPU-hours."]}}